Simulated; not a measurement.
{"material": "amorphous La₀.₆Ca₀.₄O₁.₃ on GaN", "family": "amorphous insulators on GaN and silicon carbide", "design": {"channel": "GaN", "host": "La", "guest": "Ca", "share": 0.4, "nitrogen": 0}, "what": "one cell of amorphous La₀.₆Ca₀.₄O₁.₃", "formula": "Ca17La26O56", "method": "Quenched from the melt with the learned potential PET-MAD, which also gave the vibrations, and relaxed with its cell in r²SCAN (our DFT code). The gap with vibrations is from one snapshot, so its difference from the gap at rest is noisy. A gap is at Γ. It passes over one filled level for every 20 anions, and up to as many empty ones that are spread over fewer than ten atoms. The optical permittivity is from r²SCAN in VASP.", "check_against_measurements": {"summary": "Barriers for holes were compared with 18 photoemission values from three groups, mostly of simple oxides on GaN. A change of insulator within one group's values was 0.63 eV off, against 1.03 eV for predicting no change, but among the metal oxides alone it was hardly better than predicting no change. Barriers for electrons failed the same check (1.6 eV off, no better than no change), and oxynitrides, the interface's own dipole and the other properties are unchecked.", "properties": {"barrier for holes": {"bar": "missed, with an error in a change of 0.63 eV, where 0.5 was allowed and predicting no change gives 1.03", "least_change_taken_as_resolved": "0.65 eV"}}, "failed": {"barrier for electrons": "an error in a change of 1.63 eV, against a bar of 0.50 and 1.60 for predicting no change"}}, "known_limit": "Against 12 measured cases on GaN and SiC, ten of this method's conduction edges were within about 0.8 eV, as often high as low. MgO's was about 3 eV too low, and that of an oxide of Al and Ti 1.5 eV too high. So a change in the barrier for electrons between insulators was no better than predicting none.", "caveats": ["By our own rule, a cell is partly crystallised if its cations' strongest Bragg peak is over half a perfect crystal's. Glassy ones have 0.15 to 0.4 of it, and some lie between.", "The hybrid's gaps of these glasses can miss those of real films by about 2 eV either way. Silica's is 9.9 eV against a measured 8.9 (Afanas'ev and Stesmans, 2000), and MgO's barriers on GaN are 2.3 eV for holes and 0.1 for electrons, against a measured 1.2 and 2.8 (Supardan and colleagues, 2019)."], "quench_ps": 13.8, "partly_crystallised": false, "density_g_cm3": 4.695, "optical_permittivity_zz": 3.659, "gap_ev": {"r2scan": 3.422, "hse06": 4.391, "dielectric_dependent_pbe0": 5.317, "dielectric_dependent_pbe0_with_vibrations": 4.997}, "cations": {"Ca": {"anions_around": 5.0, "median_bond_angstrom": 2.313}, "La": {"anions_around": 5.731, "median_bond_angstrom": 2.432}}, "largest_force_left_ev_angstrom": 0.265, "structure_from_learned_potential": {"lattice_angstrom": [[12.408, 0.0, 0.0], [0.0, 12.408, 0.0], [0.0, 0.0, 12.408]], "sites_fractional": [["Ca", 0.868, 0.6961, 0.2592], ["O", 0.1719, 0.6686, 0.5955], ["O", 0.1763, 0.2141, 0.8952], ["La", 0.9135, 0.0879, 0.6175], ["Ca", 0.777, 0.4502, 0.3189], ["La", 0.627, 0.3069, 0.871], ["La", 0.3905, 0.3933, 0.7959], ["La", 0.1406, 0.3122, 0.6362], ["O", 0.1445, 0.5168, 0.0231], ["O", 0.9669, 0.2566, 0.5707], ["O", 0.6241, 0.0991, 0.2368], ["La", 0.2842, 0.5579, 0.1425], ["O", 0.9348, 0.5571, 0.3727], ["La", 0.4309, 0.8276, 0.1857], ["O", 0.5386, 0.334, 0.6879], ["La", 0.4544, 0.8929, 0.4857], ["La", 0.2297, 0.0919, 0.143], ["O", 0.9547, 0.6605, 0.8693], ["Ca", 0.4572, 0.2072, 0.5774], ["La", 0.9498, 0.9309, 0.094], ["O", 0.7009, 0.6352, 0.6311], ["O", 0.2589, 0.7544, 0.0947], ["La", 0.0805, 0.6939, 0.0093], ["O", 0.4674, 0.635, 0.1992], ["La", 0.7374, 0.2344, 0.1562], ["Ca", 0.4597, 0.1255, 0.3148], ["La", 0.1747, 0.8178, 0.2805], ["O", 0.7898, 0.7611, 0.4252], ["La", 0.2078, 0.0412, 0.4728], ["Ca", 0.9626, 0.3828, 0.4387], ["Ca", 0.628, 0.6257, 0.8044], ["O", 0.3464, 0.7857, 0.3753], ["La", 0.5968, 0.4871, 0.589], ["O", 0.0655, 0.8718, 0.9432], ["Ca", 0.5001, 0.4053, 0.3245], ["Ca", 0.621, 0.6814, 0.3397], ["O", 0.7277, 0.4626, 0.7941], ["Ca", 0.1055, 0.5755, 0.4459], ["O", 0.2029, 0.4398, 0.7659], ["O", 0.3136, 0.0207, 0.9809], ["Ca", 0.2654, 0.3168, 0.3647], ["O", 0.5605, 0.8503, 0.318], ["O", 0.7422, 0.3813, 0.0173], ["O", 0.446, 0.1982, 0.8703], ["O", 0.1486, 0.3975, 0.4747], ["La", 0.6914, 0.8214, 0.6253], ["La", 0.8523, 0.3683, 0.6823], ["O", 0.9194, 0.8801, 0.6463], ["O", 0.887, 0.0361, 0.4233], ["O", 0.5277, 0.552, 0.4305], ["La", 0.1264, 0.8532, 0.6575], ["La", 0.9772, 0.1389, 0.2931], ["La", 0.84, 0.5128, 0.9336], ["O", 0.3865, 0.0664, 0.478], ["O", 0.0149, 0.7582, 0.1682], ["La", 0.079, 0.5773, 0.7416], ["Ca", 0.833, 0.1184, 0.9279], ["O", 0.7085, 0.795, 0.812], ["O", 0.4617, 0.5572, 0.7249], ["O", 0.6915, 0.631, 0.9773], ["O", 0.9678, 0.4204, 0.8251], ["O", 0.1981, 0.6288, 0.2956], ["O", 0.1085, 0.8753, 0.4583], ["O", 0.8265, 0.1874, 0.7556], ["O", 0.8795, 0.2976, 0.2955], ["O", 0.6393, 0.3765, 0.2239], ["La", 0.6021, 0.5163, 0.0965], ["O", 0.3161, 0.9696, 0.247], ["Ca", 0.1136, 0.3741, 0.9201], ["Ca", 0.9302, 0.8688, 0.463], ["O", 0.7692, 0.4334, 0.5096], ["Ca", 0.2521, 0.8575, 0.9454], ["O", 0.437, 0.2761, 0.4185], ["Ca", 0.8445, 0.6032, 0.5241], ["O", 0.9805, 0.5045, 0.6048], ["O", 0.3368, 0.4483, 0.2716], ["O", 0.7911, 0.8574, 0.1768], ["La", 0.7088, 0.9593, 0.3292], ["O", 0.2183, 0.7353, 0.8113], ["O", 0.7246, 0.5949, 0.2241], ["La", 0.4955, 0.0931, 0.0297], ["O", 0.1616, 0.1704, 0.3373], ["O", 0.507, 0.4335, 0.9427], ["O", 0.3052, 0.2418, 0.6677], ["O", 0.3882, 0.1765, 0.1597], ["La", 0.3502, 0.7012, 0.6801], ["O", 0.5089, 0.7804, 0.625], ["O", 0.0819, 0.989, 0.2147], ["Ca", 0.3653, 0.6123, 0.3734], ["O", 0.53, 0.9034, 0.0435], ["O", 0.6681, 0.1626, 0.9869], ["Ca", 0.8945, 0.8286, 0.8247], ["O", 0.8288, 0.9431, 0.9449], ["O", 0.8983, 0.1224, 0.113], ["La", 0.6914, 0.8267, 0.0051], ["O", 0.637, 0.9614, 0.5075], ["O", 0.2932, 0.8984, 0.6271], ["La", 0.2867, 0.1132, 0.8143], ["O", 0.1027, 0.0621, 0.6329]]}, "structure_after_r2scan": {"lattice_angstrom": [[12.756, -0.103, -0.278], [-0.103, 12.834, -0.042], [-0.278, -0.042, 11.218]], "sites_fractional": [["Ca", 0.8644, 0.6996, 0.2397], ["O", 0.1546, 0.6623, 0.6087], ["O", 0.1512, 0.1968, 0.9981], ["La", 0.9125, 0.087, 0.6196], ["Ca", 0.7929, 0.4532, 0.2195], ["La", 0.6435, 0.3534, 0.9074], ["La", 0.3827, 0.3822, 0.8007], ["La", 0.1217, 0.2932, 0.6183], ["O", 0.151, 0.5395, 0.9874], ["O", 0.9512, 0.2457, 0.5332], ["O", 0.6145, 0.0727, 0.2519], ["La", 0.2759, 0.5686, 0.1379], ["O", 0.9291, 0.5499, 0.3338], ["La", 0.4344, 0.8413, 0.1798], ["O", 0.5441, 0.3244, 0.7225], ["La", 0.489, 0.8797, 0.5371], ["La", 0.2307, 0.0957, 0.1587], ["O", 0.9858, 0.6799, 0.8441], ["Ca", 0.4566, 0.1903, 0.6279], ["La", 0.9469, 0.937, 0.0907], ["O", 0.6654, 0.6495, 0.5596], ["O", 0.2693, 0.7712, 0.1182], ["La", 0.1222, 0.7384, 0.9878], ["O", 0.4516, 0.6538, 0.2018], ["La", 0.7256, 0.2066, 0.195], ["Ca", 0.4688, 0.1085, 0.3465], ["La", 0.184, 0.8208, 0.293], ["O", 0.8353, 0.7728, 0.419], ["La", 0.2363, 0.0514, 0.5107], ["Ca", 0.946, 0.3888, 0.4178], ["Ca", 0.5962, 0.6391, 0.753], ["O", 0.3912, 0.7306, 0.4859], ["La", 0.5873, 0.4292, 0.5513], ["O", 0.0554, 0.8939, 0.9176], ["Ca", 0.4804, 0.3524, 0.2623], ["Ca", 0.5942, 0.6655, 0.3704], ["O", 0.7177, 0.4794, 0.7616], ["Ca", 0.0932, 0.5714, 0.4383], ["O", 0.1891, 0.384, 0.7903], ["O", 0.3149, 0.0227, 0.9868], ["Ca", 0.2786, 0.3146, 0.3971], ["O", 0.561, 0.8399, 0.338], ["O", 0.7572, 0.4738, 0.0263], ["O", 0.3982, 0.194, 0.8468], ["O", 0.1375, 0.401, 0.4597], ["La", 0.7582, 0.805, 0.6015], ["La", 0.8496, 0.3645, 0.6793], ["O", 0.9387, 0.8904, 0.6344], ["O", 0.8829, 0.0334, 0.4077], ["O", 0.5236, 0.5016, 0.3837], ["La", 0.1299, 0.8461, 0.6906], ["La", 0.987, 0.1509, 0.302], ["La", 0.8252, 0.5773, 0.89], ["O", 0.4209, 0.0431, 0.524], ["O", 0.0233, 0.7787, 0.1727], ["La", 0.0811, 0.5496, 0.7563], ["Ca", 0.8105, 0.1186, 0.9285], ["O", 0.7572, 0.7423, 0.799], ["O", 0.4423, 0.5272, 0.6807], ["O", 0.6282, 0.6612, 0.9583], ["O", 0.9531, 0.4347, 0.8437], ["O", 0.2083, 0.6371, 0.3097], ["O", 0.1409, 0.8904, 0.4865], ["O", 0.8366, 0.1946, 0.7557], ["O", 0.8826, 0.2976, 0.2605], ["O", 0.6369, 0.358, 0.1793], ["La", 0.5819, 0.5538, 0.1041], ["O", 0.3241, 0.9567, 0.2867], ["Ca", 0.0948, 0.3657, 0.9578], ["Ca", 0.9696, 0.8865, 0.4341], ["O", 0.7648, 0.4153, 0.4957], ["Ca", 0.3713, 0.8803, 0.8645], ["O", 0.4769, 0.2728, 0.4432], ["Ca", 0.8243, 0.5811, 0.4875], ["O", 0.9661, 0.4978, 0.5958], ["O", 0.3236, 0.4352, 0.2577], ["O", 0.7849, 0.8477, 0.1497], ["La", 0.7146, 0.938, 0.3239], ["O", 0.2457, 0.7524, 0.8291], ["O", 0.7114, 0.607, 0.247], ["La", 0.4815, 0.1107, 0.0164], ["O", 0.1799, 0.1718, 0.3512], ["O", 0.4911, 0.4314, 0.9609], ["O", 0.286, 0.2303, 0.5984], ["O", 0.4021, 0.1821, 0.1789], ["La", 0.3394, 0.6736, 0.6668], ["O", 0.4809, 0.7897, 0.7287], ["O", 0.0758, 0.9961, 0.2313], ["Ca", 0.3721, 0.5807, 0.382], ["O", 0.5151, 0.9175, 0.008], ["O", 0.6612, 0.1842, 0.9901], ["Ca", 0.9104, 0.8382, 0.8207], ["O", 0.8124, 0.9495, 0.9134], ["O", 0.8741, 0.1026, 0.1275], ["La", 0.6759, 0.8376, 0.9697], ["O", 0.6679, 0.9398, 0.5354], ["O", 0.2704, 0.9602, 0.7153], ["La", 0.229, 0.1164, 0.8359], ["O", 0.0947, 0.1027, 0.653]]}, "run_times": ["r²SCAN and HSE06 on the channel's crystal in our DFT code (4 atoms): 11 s on 16 vCPUs (Intel Xeon).", "melt, quench and vibrations of the glass with PET-MAD, 6 runs (99 atoms): 762 to 4,415 s each on 4 vCPUs (AMD EPYC, Intel Xeon).", "r²SCAN relaxation of the glass in our DFT code, 6 runs (99 atoms): 246 to 858 s each on 16 vCPUs (AMD EPYC, Intel Xeon).", "levels of the glass in our DFT code, once with HSE06 and twice with dielectric-dependent PBE0, 6 runs (99 atoms): 327 to 1,084 s each on 16 vCPUs (AMD EPYC, Intel Xeon).", "melt and quench of the insulator on the channel with PET-MAD, 10 runs (276 atoms): 715 to 1,442 s each on 16 vCPUs (AMD EPYC, Intel Xeon).", "r²SCAN relaxation of the stack in our DFT code, 10 runs (366 atoms): 566 to 914 s each on 16 vCPUs (AMD EPYC, Intel Xeon)."]}